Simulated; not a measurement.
{"formula": "SrZn2O3", "space_group": "Immm", "property": "electric field gradients and quadrupole couplings", "method": {"name": "r²SCAN", "program": "dft", "known_error": "In our tests on 74 crystals, 83 quadrupole couplings of various elements lay typically 10% from the measured ones, and within 25% four times in five, though small ones can be far off."}, "notes": ["The gradients are for atoms at rest. Vzz is the tensor's principal value of largest size. A coupling is the size of eQVzz/h, for the isotope's tabulated quadrupole moment Q (Stone, IAEA, INDC(NDS)-0833, 2021). A site's number counts its element's sites in the structure's order.", "The remaining notes are on the crystal's structure and ground state.", "The gap of an oxide of Zn, Cd, In or tetravalent Sn in r²SCAN is often half the real one."], "values": {"sites": {"Sr": {"Vzz_1e21_V_per_m2": 1.57, "asymmetry": 0.03, "isotope": "87Sr", "quadrupole_coupling_size_MHz": 11.6, "highest_NQR_line_MHz": 1.94}, "Zn": {"Vzz_1e21_V_per_m2": -2.77, "asymmetry": 0.65, "Vzz_axis": "along c (towards a neighbouring O)", "isotope": "67Zn", "quadrupole_coupling_size_MHz": 8.17, "highest_NQR_line_MHz": 2.29}, "O1": {"Vzz_1e21_V_per_m2": 7.56, "asymmetry": 0.18, "isotope": "17O", "quadrupole_coupling_size_MHz": 4.68, "highest_NQR_line_MHz": 1.4}, "O2": {"Vzz_1e21_V_per_m2": -1.38, "asymmetry": 0.56, "isotope": "17O", "quadrupole_coupling_size_MHz": 0.856, "highest_NQR_line_MHz": 0.243}}}, "structure": {"cell": {"a": 3.322, "b": 4.261, "c": 10.433}, "sites": [["Sr", "2a", 0, 0, 0], ["Zn", "4i", 0, 0, 0.3119], ["O", "2c", 0.5, 0.5, 0], ["O", "4j", 0.5, 0, 0.1986]], "relaxed_in": "r²SCAN", "starting_structure": "a calculated one from the Open Quantum Materials Database"}, "ground_state": {"method": "r²SCAN", "program": "dft", "energy_above_hull_meV_per_atom": 33, "magnetic_order": "none"}, "notes_on_the_results": {"notes": ["The remaining notes are on the crystal's structure and ground state.", "The crystal's relaxation began in space group Pmmn with 12 atoms in the primitive cell, and ended within 0.03 Å of the higher symmetry of space group Immm."]}, "run_times": {"this_property": ["r²SCAN single point with electric field gradients (6 atoms, 540 k-points): 5 s on 4 vCPUs (AMD EPYC)."]}}